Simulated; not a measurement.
{"material": "amorphous SiO₂/largely crystalline HfO₂ with an oxide layer of 50% Dy and 50% P", "family": "dipole layers between amorphous silica and largely crystalline hafnia", "design": {"dopant": "Dy", "codopant": "P", "share": 50}, "added_cations_1e14_per_cm2": {"Dy": 3.63, "P": 3.63}, "method": "Learned potentials made this structure. NEP89 quenched the two films, and PET-MAD relaxed them, and then, with every mass set to 25 u, melted the middle of the stack at 5000 K, held it at 3200 K for 4.5 ps, cooled it to 1400 K in 9 ps and then to 100 K, and relaxed it. r²SCAN in our DFT code at 500 eV (PAW, Γ point, dipole correction) then relaxed it for up to 12 steps, towards 0.12 eV/Å. Atoms tagged 0 stayed where the potentials put them, and those tagged 2 moved as one body. The undoped stacks' and crystalline oxides' values were calculated beforehand in our DFT code, with the same PAW files. A threshold shift is the vacuum step of a blank, which is the same stack with a layer of HfO₂, less this stack's. The learned potential is poor for open 4f shells, so it melted Y in place of Dy, and only the DFT relaxation tells the two apart. There Dy is trivalent, with its 4f electrons held in the core, so their levels are left out of the gap. In trials with P alone, no chain of bonds joined the silica to the hafnia in 3 of 16 cells. The shift of such a cell is that of two separate faces with the oxide between them, and not of a bonded gate stack.", "check_against_measurements": "This method missed its check: for six elements, differences between mean shifts were 0.32 V off, where 0.25 was allowed and predicting no change gives 0.44. That supports a large change's direction, and not its size. The other quantities are unchecked. Measured with Dy alone, in other stacks: about −0.25 V from a 1 nm cap, of which an unknown share reached the interface (Van Elshocht et al., Journal of Vacuum Science and Technology B 27, 209, 2009). No measured shift was compared for P.", "limits": "There is no silicon channel, gate metal or fixed charge, and the layer was put at the interface by hand. The potentials have no explicit long-range electrostatics. PET-MAD's energies favour large dipoles more than r²SCAN's do, so it probably exaggerates differences between layers. The slab's free faces can set its gap. The melt's height is fixed by an assumed volume for each oxide, which the added thickness mostly repeats.", "note": "This is one small glass. Its step scatters from glass to glass by 0.6 to 1.2 V, depending on the layer, so only the mean of many is a prediction. A state's shares are as our DFT code divides it among the atoms, and another division would give other shares.", "caution": "Some of these results are doubtful; see the notes after them.", "zero_of_the_shifts": "The blank only adds HfO₂ to HfO₂, which should shift nothing, yet its vacuum step lies 0.26 ± 0.05 V from that of the stack with no layer, for an unknown cause. So the zero of these shifts is unsure by about that much, and those from the blank were mostly more negative than the measured ones. This layer's mean shift is negative from the blank and positive from the stack with no layer, so the calculation doesn't show which way it moves a threshold.", "threshold_shift_of_all_cells_V": {"mean": -0.204, "standard_error": 0.08, "cells": 128, "mean_from_the_stack_with_no_layer": 0.061}, "r2SCAN": {"vacuum_step_hafnia_less_silica_eV": -1.182, "slab_gap_eV": 4.217, "highest_filled_state_shares": {"Si": 0.0, "O": 0.96, "Hf": 0.04, "Dy": 0.0, "P": 0.0}, "lowest_empty_state_shares": {"Si": 0.0, "O": 0.4, "Hf": 0.58, "Dy": 0.02, "P": 0.0}, "threshold_shift_V": -0.222, "largest_force_left_eV_per_angstrom": 0.03, "dopants": {"Dy": {"effective_coordination_number": 5.17, "oxygen_bond_angstrom": 2.254, "share_of_its_oxygens_on_Si": 0.26, "share_of_its_oxygens_on_Hf": 0.42}, "P": {"effective_coordination_number": 3.94, "oxygen_bond_angstrom": 1.54, "share_of_its_oxygens_on_Si": 0.0, "share_of_its_oxygens_on_Hf": 0.62}}, "Si_O_Si_bridges": 46, "oxygens_on_one_Si": 4, "O_O_bonds": 0}, "structure_from_the_learned_potentials": {"cell_angstrom": [10.5, 10.5, 29.0], "elements": "Si O Si O O Si Si O Si O O O O Si O Si O O O O Si O Si O O Si Si Si O O O O Si O O Si O O O Si O O O Si O Si O O O O O O O Si Si O O O O O O O Si Si Si O Si O O Si O O O Hf O O O Hf Hf O Hf O O O O O O O O O O Hf O O O Hf O O O Hf O O O O O Hf O O O Hf O Hf O Hf Hf O Hf O O O O O Hf Hf O Hf Hf O O O Hf O Hf Hf O O Hf O O O Hf O Hf Hf O Dy Dy O O O O O O P O O O O P P Dy O O O O P O Dy", "tags": "000011000110111111111010000111101010110101001101010011001110000000001100122111212212122122211111112122112221221221221211122211112212211221222111111111111111111111111111", "positions_angstrom": [[4.75, 7.036, 8.376], [2.42, 5.132, 5.63], [0.911, 1.338, 5.895], [9.968, 1.146, 5.126], [8.016, 0.066, 11.562], [7.341, 5.735, 9.184], [4.015, 5.354, 6.007], [6.361, 6.863, 8.586], [9.177, 10.267, 5.559], [10.008, 7.572, 9.145], [5.562, 1.077, 11.587], [8.077, 5.046, 7.728], [1.831, 4.207, 12.222], [4.173, 0.903, 10.756], [6.324, 5.005, 10.337], [9.617, 7.282, 10.676], [3.095, 4.445, 9.955], [0.044, 6.297, 11.611], [4.495, 0.981, 9.164], [1.851, 8.766, 9.531], [1.783, 4.774, 9.066], [4.184, 5.686, 7.616], [3.064, 8.447, 10.596], [8.884, 2.545, 7.84], [4.571, 6.675, 5.219], [6.017, 2.934, 5.982], [1.333, 4.062, 6.223], [7.073, 1.235, 11.037], [0.998, 4.12, 18.163], [7.126, 4.612, 12.925], [3.626, 9.921, 11.035], [9.097, 10.41, 7.199], [0.396, 4.708, 11.569], [2.568, 8.235, 5.238], [3.192, 2.108, 11.252], [8.727, 3.839, 6.867], [9.684, 8.758, 11.316], [7.065, 1.18, 9.423], [7.56, 3.459, 5.778], [8.248, 3.41, 12.768], [10.188, 4.301, 6.23], [7.695, 2.653, 11.463], [1.618, 2.688, 5.389], [0.97, 7.788, 8.591], [1.712, 6.335, 8.688], [9.598, 10.399, 11.144], [4.386, 8.223, 7.315], [0.015, 0.655, 12.212], [6.209, 0.022, 7.234], [9.796, 0.564, 9.624], [0.701, 8.116, 7.056], [10.209, 9.089, 5.038], [0.487, 4.34, 9.982], [3.19, 3.735, 11.403], [6.171, 10.5, 5.604], [0.667, 1.459, 7.494], [8.291, 6.394, 10.349], [5.614, 6.517, 12.86], [4.155, 7.51, 9.798], [5.818, 1.536, 5.143], [7.659, 10.104, 5.028], [1.819, 3.884, 7.745], [4.148, 8.184, 5.693], [5.887, 1.155, 8.344], [1.2, 8.951, 5.752], [4.926, 4.071, 5.59], [9.696, 1.158, 8.084], [5.078, 9.391, 5.103], [9.786, 3.851, 12.397], [5.88, 5.179, 11.926], [1.77, 10.483, 5.764], [5.759, 2.565, 7.553], [7.054, 8.05, 20.251], [4.362, 2.5, 23.547], [0.362, 9.504, 21.959], [7.771, 5.755, 18.381], [6.781, 3.74, 20.124], [5.469, 9.29, 19.893], [7.028, 7.75, 22.444], [10.147, 0.426, 15.57], [4.365, 5.999, 23.546], [3.219, 0.751, 23.969], [1.788, 0.907, 20.329], [5.661, 7.748, 23.917], [10.447, 6.012, 16.635], [0.364, 6.002, 21.959], [5.613, 9.502, 21.961], [6.463, 4.323, 16.074], [0.41, 4.25, 23.914], [8.138, 2.5, 22.156], [8.141, 6.0, 22.154], [2.108, 3.215, 16.817], [9.079, 9.384, 18.544], [7.766, 7.824, 16.383], [4.371, 0.469, 19.61], [6.12, 4.677, 18.058], [9.072, 4.054, 16.888], [1.042, 1.647, 17.785], [8.469, 4.25, 23.967], [9.842, 5.24, 18.511], [5.61, 2.501, 21.96], [3.221, 7.751, 23.968], [0.524, 3.841, 15.351], [1.14, 9.615, 18.317], [0.359, 2.499, 21.956], [9.614, 2.499, 23.543], [3.218, 4.251, 23.972], [3.258, 2.475, 18.427], [5.66, 4.249, 23.916], [9.617, 9.499, 23.547], [9.788, 1.142, 19.679], [9.614, 5.999, 23.544], [0.412, 0.751, 23.916], [8.059, 2.162, 19.461], [1.777, 4.25, 22.443], [2.891, 9.501, 22.157], [2.673, 0.468, 18.516], [5.613, 6.0, 21.959], [6.797, 0.829, 20.297], [9.775, 7.119, 19.329], [1.92, 4.355, 20.412], [8.471, 0.752, 23.971], [4.364, 9.5, 23.546], [7.027, 0.75, 22.445], [1.686, 7.646, 20.343], [0.196, 8.885, 19.867], [7.954, 7.764, 18.534], [6.048, 2.595, 18.12], [2.888, 2.501, 22.158], [2.892, 5.999, 22.157], [4.977, 2.538, 19.837], [5.661, 0.752, 23.918], [1.777, 0.75, 22.442], [3.154, 6.109, 19.904], [2.772, 7.738, 11.993], [8.139, 9.501, 22.163], [1.779, 7.75, 22.443], [4.294, 7.779, 19.914], [8.47, 7.747, 23.97], [0.412, 7.752, 23.915], [7.027, 4.25, 22.443], [9.481, 3.708, 19.756], [9.946, 0.398, 17.478], [0.778, 2.662, 19.782], [3.497, 10.209, 14.213], [6.949, 2.096, 15.901], [3.951, 8.079, 13.722], [2.719, 6.47, 17.941], [5.717, 8.25, 15.225], [5.087, 6.288, 17.144], [2.377, 1.792, 15.199], [4.558, 4.234, 12.106], [9.0, 5.344, 14.691], [6.632, 8.918, 16.26], [4.876, 1.614, 15.242], [6.175, 8.943, 17.804], [8.338, 1.587, 17.56], [3.484, 0.098, 16.686], [3.595, 6.159, 16.717], [3.61, 0.775, 15.29], [0.165, 1.73, 14.032], [3.267, 6.987, 15.496], [7.066, 10.29, 15.866], [4.502, 4.628, 19.375], [8.381, 2.496, 14.09], [9.883, 4.828, 15.817], [3.398, 4.656, 16.362], [6.888, 6.048, 14.863]]}, "structure_after_r2SCAN": {"cell_angstrom": [10.5, 10.5, 29.0], "elements": "Si O Si O O Si Si O Si O O O O Si O Si O O O O Si O Si O O Si Si Si O O O O Si O O Si O O O Si O O O Si O Si O O O O O O O Si Si O O O O O O O Si Si Si O Si O O Si O O O Hf O O O Hf Hf O Hf O O O O O O O O O O Hf O O O Hf O O O Hf O O O O O Hf O O O Hf O Hf O Hf Hf O Hf O O O O O Hf Hf O Hf Hf O O O Hf O Hf Hf O O Hf O O O Hf O Hf Hf O Dy Dy O O O O O O P O O O O P P Dy O O O O P O Dy", "tags": "000011000110111111111010000111101010110101001101010011001110000000001100122111212212122122211111112122112221221221221211122211112212211221222111111111111111111111111111", "positions_angstrom": [[4.75, 7.036, 8.376], [2.42, 5.132, 5.63], [0.911, 1.338, 5.895], [9.968, 1.146, 5.126], [8.07, 0.093, 11.59], [7.334, 5.706, 9.138], [4.015, 5.354, 6.007], [6.361, 6.863, 8.586], [9.177, 10.267, 5.559], [10.024, 7.47, 9.132], [5.599, 1.042, 11.563], [8.077, 5.046, 7.728], [1.867, 4.184, 12.168], [4.197, 0.867, 10.755], [6.307, 4.915, 10.206], [9.595, 7.22, 10.657], [3.145, 4.409, 9.919], [0.03, 6.279, 11.62], [4.498, 0.987, 9.163], [1.825, 8.828, 9.478], [1.848, 4.806, 9.038], [4.184, 5.686, 7.616], [3.024, 8.444, 10.527], [8.884, 2.545, 7.84], [4.571, 6.675, 5.219], [6.017, 2.934, 5.982], [1.333, 4.062, 6.223], [7.102, 1.208, 10.999], [1.175, 4.113, 17.774], [7.177, 4.601, 12.758], [3.687, 9.862, 10.999], [9.097, 10.41, 7.199], [0.449, 4.715, 11.512], [2.568, 8.235, 5.238], [3.202, 2.061, 11.252], [8.727, 3.839, 6.867], [9.61, 8.704, 11.26], [7.083, 1.098, 9.393], [7.56, 3.459, 5.778], [8.3, 3.404, 12.606], [10.188, 4.301, 6.23], [7.709, 2.657, 11.313], [1.618, 2.688, 5.389], [0.97, 7.788, 8.591], [1.791, 6.373, 8.682], [9.615, 10.344, 11.089], [4.386, 8.223, 7.315], [0.164, 0.55, 12.043], [6.209, 0.022, 7.234], [9.776, 0.531, 9.589], [0.701, 8.116, 7.056], [10.209, 9.089, 5.038], [0.536, 4.401, 9.926], [3.225, 3.69, 11.363], [6.171, 10.5, 5.604], [0.667, 1.459, 7.494], [8.272, 6.332, 10.334], [5.65, 6.501, 12.642], [4.14, 7.505, 9.778], [5.818, 1.536, 5.143], [7.659, 10.104, 5.028], [1.819, 3.884, 7.745], [4.148, 8.184, 5.693], [5.887, 1.155, 8.344], [1.2, 8.951, 5.752], [4.926, 4.071, 5.59], [9.696, 1.158, 8.084], [5.078, 9.391, 5.103], [9.842, 3.776, 12.219], [5.896, 5.124, 11.79], [1.77, 10.483, 5.764], [5.759, 2.565, 7.553], [7.232, 8.004, 19.837], [4.544, 2.429, 23.123], [0.543, 9.433, 21.535], [7.943, 5.728, 18.016], [6.966, 3.682, 19.71], [5.642, 9.23, 19.482], [7.21, 7.679, 22.02], [10.31, 0.384, 15.184], [4.546, 5.928, 23.122], [3.4, 0.68, 23.545], [1.97, 0.828, 19.909], [5.842, 7.678, 23.493], [10.54, 6.023, 16.306], [0.546, 5.931, 21.534], [5.794, 9.432, 21.536], [6.621, 4.273, 15.749], [0.591, 4.179, 23.49], [8.32, 2.429, 21.731], [8.322, 5.93, 21.73], [2.262, 3.22, 16.422], [9.276, 9.329, 18.123], [7.907, 7.819, 15.992], [4.544, 0.409, 19.172], [6.308, 4.627, 17.709], [9.235, 4.014, 16.565], [1.206, 1.623, 17.374], [8.65, 4.179, 23.542], [10.016, 5.208, 18.185], [5.791, 2.43, 21.536], [3.402, 7.68, 23.544], [0.661, 3.877, 15.008], [1.333, 9.574, 17.887], [0.54, 2.428, 21.532], [9.795, 2.428, 23.119], [3.399, 4.18, 23.547], [3.404, 2.439, 18.04], [5.841, 4.178, 23.492], [9.798, 9.428, 23.123], [9.974, 1.059, 19.296], [9.795, 5.928, 23.12], [0.594, 0.68, 23.492], [8.251, 2.087, 19.082], [1.958, 4.18, 22.019], [3.072, 9.43, 21.732], [2.847, 0.43, 18.083], [5.794, 5.929, 21.535], [6.972, 0.756, 19.886], [9.934, 7.095, 18.965], [2.109, 4.278, 20.0], [8.652, 0.681, 23.547], [4.546, 9.43, 23.121], [7.208, 0.679, 22.021], [1.865, 7.592, 19.917], [0.394, 8.859, 19.446], [8.142, 7.728, 18.13], [6.202, 2.538, 17.736], [3.069, 2.43, 21.734], [3.073, 5.928, 21.733], [5.136, 2.465, 19.43], [5.842, 0.681, 23.494], [1.958, 0.679, 22.018], [3.336, 6.045, 19.514], [2.662, 7.694, 11.873], [8.32, 9.43, 21.739], [1.96, 7.679, 22.018], [4.478, 7.712, 19.525], [8.651, 7.677, 23.546], [0.593, 7.681, 23.491], [7.208, 4.179, 22.018], [9.668, 3.634, 19.365], [10.124, 0.347, 17.075], [0.964, 2.599, 19.367], [3.646, 10.264, 13.784], [7.06, 2.054, 15.588], [4.053, 8.109, 13.429], [2.919, 6.431, 17.562], [5.836, 8.262, 14.878], [5.283, 6.251, 16.722], [2.503, 1.813, 14.79], [4.606, 4.16, 12.052], [9.09, 5.323, 14.384], [6.774, 8.915, 15.888], [5.001, 1.665, 14.837], [6.329, 8.929, 17.424], [8.519, 1.531, 17.186], [3.634, 0.11, 16.245], [3.777, 6.128, 16.332], [3.748, 0.815, 14.866], [0.309, 1.768, 13.737], [3.412, 6.987, 15.15], [7.21, 10.279, 15.491], [4.667, 4.561, 18.974], [8.486, 2.457, 13.884], [9.998, 4.827, 15.494], [3.571, 4.639, 15.95], [6.967, 6.058, 14.612]]}, "notes_on_the_results": {"known_limit": "Where our DFT code holds a lanthanide's 4f shell in the core, it uses pslibrary's PAW files with an added f projector. That projector was set by agreement with VASP, so a repeat in VASP isn't wholly independent. "}, "run_times": ["melt and quench of 2 cells with the learned potential PET-MAD, 64 runs (168 atoms): 2,572 to 6,268 s each on 4 vCPUs (AMD EPYC, Intel Xeon).", "r²SCAN relaxation in our DFT code, 128 runs (168 atoms): 143 to 1,090 s each on 16 vCPUs (AMD EPYC, Intel Xeon).", "HSE06 single point in our DFT code, 4 runs (168 atoms): 658 to 1,428 s each on 16 vCPUs (AMD EPYC, Intel Xeon)."]}